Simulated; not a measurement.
{"formula": "Zr2SeS3", "space_group": "C2/m", "property": "electric field gradients and quadrupole couplings", "method": {"name": "r²SCAN+rVV10", "program": "dft", "known_error": "In our tests on 74 crystals, 83 quadrupole couplings of various elements lay typically 10% from the measured ones, and within 25% four times in five, though small ones can be far off."}, "notes": ["The gradients are for atoms at rest. Vzz is the tensor's principal value of largest size. A coupling is the size of eQVzz/h, for the isotope's tabulated quadrupole moment Q (Stone, IAEA, INDC(NDS)-0833, 2021). A site's number counts its element's sites in the structure's order."], "caution": "Some of these results are doubtful; see the notes after them.", "values": {"sites": {"Zr1": {"Vzz_1e21_V_per_m2": -0.99, "asymmetry": 0.17, "isotope": "91Zr", "quadrupole_coupling_size_MHz": 4.21, "highest_NQR_line_MHz": 1.26}, "Zr2": {"Vzz_1e21_V_per_m2": -0.67, "asymmetry": 0.43, "isotope": "91Zr", "quadrupole_coupling_size_MHz": 2.86, "highest_NQR_line_MHz": 0.829}, "Se": {"Vzz_1e21_V_per_m2": -0.98, "asymmetry": 0.83}, "S1": {"Vzz_1e21_V_per_m2": 0.32, "asymmetry": 0.71, "Vzz_axis": "along b", "isotope": "33S", "quadrupole_coupling_size_MHz": 0.536, "highest_NQR_line_MHz": 0.29}, "S2": {"Vzz_1e21_V_per_m2": -0.6, "asymmetry": 0.93, "Vzz_axis": "along b", "isotope": "33S", "quadrupole_coupling_size_MHz": 1.01, "highest_NQR_line_MHz": 0.572}, "S3": {"Vzz_1e21_V_per_m2": -0.55, "asymmetry": 0.45, "Vzz_axis": "along a", "isotope": "33S", "quadrupole_coupling_size_MHz": 0.917, "highest_NQR_line_MHz": 0.474}}}, "structure": {"cell": {"a": 16.075, "b": 3.707, "c": 12.832, "beta": 130.54}, "sites": [["Zr", "4i", 0.2457, 0, 0.1206], ["Zr", "4i", 0.2528, 0, 0.626], ["Se", "4i", 0.1209, 0, 0.6865], ["S", "4i", 0.1314, 0, 0.1949], ["S", "4i", 0.3677, 0, 0.0549], ["S", "4i", 0.3662, 0, 0.5518]], "relaxed_in": "r²SCAN+rVV10", "starting_structure": "a calculated one from the Alexandria database"}, "ground_state": {"method": "r²SCAN+rVV10", "program": "dft", "energy_above_hull_meV_per_atom": 10, "magnetic_order": "none"}, "notes_on_the_results": {"notes": ["By Löwdin's projections, S1's p orbital along the axis of Vzz holds 1.54 electrons, and the two across it 1.55 each on average; S2's p orbital along the axis of Vzz holds 1.55 electrons, and the two across it 1.55 each on average; S3's p orbital along the axis of Vzz holds 1.55 electrons, and the two across it 1.54 each on average. These counts move charge from anions to cations, so they compare only between sites with like neighbours, and to about 0.03 electron. In our tests an imbalance of under 0.2 electron followed the gradient poorly.", "Where the asymmetry is near 1, Vzz's sign and axis say little.", "The remaining notes are on the crystal's structure and ground state.", "At its size, the gap in r²SCAN+rVV10 is typically 20 to 40% too narrow, by our tests, and can be under half the real one."]}, "run_times": {"this_property": ["r²SCAN+rVV10 single point with electric field gradients (12 atoms, 135 k-points): 7 s on 16 vCPUs (AMD EPYC).", "r²SCAN+rVV10 single point (12 atoms, 135 k-points): 15 s on 16 vCPUs (AMD EPYC).", "Together these used 5.9 vCPU-minutes."]}}